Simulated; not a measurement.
{"formula": "ZrRu4Ga3", "space_group": "R-3m", "property": "Bader charges", "method": {"name": "r²SCAN, with Bader's analysis of the density", "program": "our DFT code", "known_error": "In our tests on over 100 crystals, our DFT code's and VASP's mean charges of an element differed by 0.01 e in the median, and by about 0.3 e at most, in perchlorates, where our DFT code's match a calculation with all the electrons."}, "notes": ["Sites are numbered by element in the order of the structure's list, and are given only where an element's atoms differ by 0.05 e or more.", "A Bader charge is not an oxidation state: in a salt it's usually smaller, and in an alloy it also counts how the atoms share the space.", "Our own script averages the atoms' charges, and gives any maximum of the density on a bond between two like atoms of a non-metal or metalloid to those atoms.", "Electrons between the atoms, as in an electride, count as an atom's unless the density has a maximum there."], "values": {"mean_charges_e": {"Zr": 1.63, "Ru": -0.7, "Ga": 0.39}, "charges_of_unlike_sites_e": {"Ru1": -0.58, "Ru2": -0.82, "Ga1": 0.44, "Ga2": 0.36}, "mean_basin_volumes_Å3": {"Zr": 11.6, "Ru": 17.1, "Ga": 11.8}}, "structure": {"cell": {"a": 4.358, "c": 21.054}, "sites": [["Zr", "3a", 0, 0, 0], ["Ru", "6c", 0, 0, 0.13], ["Ru", "6c", 0, 0, 0.3791], ["Ga", "3b", 0, 0, 0.5], ["Ga", "6c", 0, 0, 0.2524]], "relaxed_in": "r²SCAN", "starting_structure": "a calculated one from the Alexandria database"}, "ground_state": {"method": "r²SCAN", "program": "our DFT code", "energy_above_hull_meV_per_atom": 10, "magnetic_order": "none", "kind_of_order_is_decided_in_this_method": false}, "run_times": {"this_property": ["Our DFT code, r²SCAN single point with Bader charges (8 atoms, 864 k-points): 32 s on 4 vCPUs (Intel Xeon)."]}}